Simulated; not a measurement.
{"formula": "Mn4ZnInN2", "space_group": "P-6m2", "property": "orbital make-up of the electronic states", "method": {"name": "r²SCAN, with Löwdin's projections of the states", "program": "our DFT code", "known_error": "In our tests on 61 crystals, our DFT code and VASP agreed within 0.05 eV on a centre and 1 point on a share nine times in ten, but another choice of orbitals often changes a share by 10 to 60% of itself, and typically moves a centre by 0.1 eV, or by 0.3 for an early metal's d and 0.7 for a metal's p."}, "notes": ["Our DFT code projects the states on free atoms' orbitals, made orthogonal by Löwdin's method, and our own script averages over energy, so counts and shares are approximate.", "A shell's centre is the mean energy of the middle 80% of its filled states, over all its element's atoms, and its marks are the means around their 10% and 90% points. Its count includes its share of the bonds, so a formally empty shell has one too.", "What a shell has below the lowest energy that is counted, as in the 2s bands of N, O and F, is left out, so its count can be short.", "In our tests against measurement (in arXiv:1505.05245 and arXiv:2007.11150), r²SCAN put the d states of Zn and Cd 1.6 to 3.2 eV too high.", "Energies are from the Fermi level, and states are counted down to −12 eV, or −17 for Zn 3d and In 5s. A shell may have gaps between its marks, so its centre is a mean and needn't be a level. Weight in a distant band can pull a mark far out, and the centre too.", "Densities of states are of both spins, and are converged to about 5%, except beside narrow peaks and in dips. Those at the Fermi level are averaged over about 0.1 eV, so beside a steep edge they take in its tail.", "The rest of the states lies in shells that aren't named, such as most elements' outer s, or in no orbital, as between the atoms. Most metals' empty p shells aren't projected on, so their neighbours' counts and shares take in part of that weight.", "These states are calculated without spin–orbit coupling, which would split In 5p.", "The remaining notes are on the crystal's structure and ground state.", "A non-collinear magnetic order, of which none was calculated, may be lower.", "r²SCAN can give a metal moments that are too large, or that the real one lacks, and can choose the wrong order.", "r²SCAN's large moments on Mn made several metals' volumes over 5% too large in our tests."], "caution": "The crystal's structure or ground state is in some doubt; see the notes after the results.", "structure": {"cell": {"a": 3.008, "c": 13.571}, "sites": [["Mn", "2g", 0, 0, 0.3229], ["Mn", "2h", "1/3", "2/3", 0.1557], ["Zn", "1a", 0, 0, 0], ["In", "1d", "1/3", "2/3", 0.5], ["N", "2i", "2/3", "1/3", 0.2406]], "relaxed_in": "r²SCAN", "starting_structure": "a calculated one from the Open Quantum Materials Database"}, "values": {"filled_shells": {"Mn 3d": {"electrons_per_atom": 5.4, "centre_eV": -3.39, "lower_mark_eV": -6.0, "upper_mark_eV": -1.4}, "Zn 3d": {"electrons_per_atom": 10.0, "centre_eV": -7.42, "lower_mark_eV": -7.7, "upper_mark_eV": -7.1}, "In 5s": {"electrons_per_atom": 1.2, "centre_eV": -6.09, "lower_mark_eV": -9.9, "upper_mark_eV": -1.3}, "In 5p": {"electrons_per_atom": 2.4, "centre_eV": -3.97, "lower_mark_eV": -8.2, "upper_mark_eV": -0.9}, "N 2p": {"electrons_per_atom": 4.4, "centre_eV": -5.3, "lower_mark_eV": -7.3, "upper_mark_eV": -1.7}}, "states_at_the_fermi_level_per_eV_per_atom": 0.32, "mean_states_per_eV_per_atom_in_ranges_from_the_fermi_level": {"−1.5 to 0 eV": 0.36, "−0.3 to 0 eV": 0.31, "0 to 0.3 eV": 0.4, "0 to 1.5 eV": 0.45}, "shares_at_the_fermi_level_percent": {"Mn 3d": 54, "N 2p": 14, "In 5p": 10, "In 5s": 5, "the rest": 18}, "states_at_the_fermi_level_per_eV_per_atom_of_its_element": {"Mn 3d": 0.34, "Zn 3d": 0.007, "In 5s": 0.12, "In 5p": 0.26, "N 2p": 0.17}}, "ground_state": {"method": "r²SCAN", "program": "our DFT code", "energy_above_hull_meV_per_atom": 50, "magnetic_order": "antiferromagnetic"}, "notes_on_the_results": {"notes": ["Within 1.5 eV of the Fermi level the density of states, per eV and atom and averaged over about 0.1 eV, is highest (0.83) at the upper end of that range. Within 1.5 eV of the Fermi level it is lowest (0.30) at −0.95 eV.", "The remaining notes are on the crystal's structure and ground state.", "In its magnetic order, a distortion strains the crystal by up to 2.0% and shifts atoms by up to 0.09 Å, which is averaged out in the structure that is given."]}, "run_times": {"this_property": ["Our DFT code, r²SCAN single point with density of states (16 atoms, 252 k-points, 1,365-point k-mesh for the density of states, spin-polarised): 2.0 min on 16 vCPUs (Intel Xeon)."]}}